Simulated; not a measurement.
{"title": "the first reaction of F₂ near the Si–Si chain bond of (*Si)(*SiH)₂SiF, on Si(110), with one H on each top Si atom", "sort": "an etchant's first reaction at a bond", "process": "chemical etching, by neutral molecules or atoms in a vacuum, with no ions, light or solvent", "equation": "the surface + F₂(g) → F (on a further H81) + F (on its neighbour Si58), with the surface's Si58–H81 parted, which frees HF", "notation": "A star marks an atom that is bound to the rest of the solid, a dot a dangling bond, and (g) one molecule or atom in the gas.", "surface": "Si(110), with one H on each top Si atom. On the reacting Si atom, F took the place of H.", "molecules": ["F₂, fluorine"], "method": {"slab": "The slab was cut from the bulk crystal, with 5 atomic layers and an H-capped back. The lowest layer and its H are held. For this record DFT relaxed all but the 24 held atoms of the slab's 84 (Si₆₀H₂₃F), in a periodic cell of 11.53 by 10.87 Å at 90° (1.25 nm²) that is 25 Å high. The cell's sides and the held atoms' places were set beforehand, with our DFT code, another plane-wave PAW code.", "dft": "Plane-wave PAW DFT in VASP 6.6.1, with a cutoff of 500 eV, a 2×2 mesh of k-points shifted from Γ by 0.5 and 0.5 of a step, Gaussian smearing of 0.01 eV and a dipole correction. Each gas is one molecule in a box, at the same cutoff. The PAW datasets are VASP's F_GW_new, H_GW and Si, whose projectors are applied in real space on slabs. Structures were converged on r²SCAN+rVV10's own forces, to 0.03 eV/Å unless a doubt says otherwise, by our optimiser, in which a learned potential only chooses the next point. Each energy is then a single point from a fresh start, with its total moment held at a whole number. Where a closed shell on a slab had orbitals that polarise easily, or a narrow gap, a start with opposed moments was tried too, and a triplet if that won, if the gap was narrow or, in r²SCAN+rVV10, if one atom had filled and empty levels close together. A molecule with a small gap was tried at other total moments. Other methods began from r²SCAN+rVV10's moments, and on a slab kept an open shell's total. The lowest state is given, and that search can miss a lower one. The values in HSE06-D3(BJ), rev-vdW-DF2 and RPBE are such single points on r²SCAN+rVV10's structures, and not those methods' own minima or saddles. RPBE has no dispersion term, so can put a state that dispersion binds, as it does a large adsorbed molecule, far too high. Short launches in RPBE start each run, seed its spins, and print the charges of r²SCAN+rVV10's orbitals, which they then hold still. Their energies and forces, of which VASP can warn, aren't used. HSE06's exact exchange is on VASP's coarser grid (PRECFOCK = Fast), which by an estimate puts about 1% of such cases off by 0.02 to 0.05 eV, or over 10% of a small value.", "search": "Paths were searched with the potential PET-MAD (PET-MAD-S 1.6, learned from r²SCAN without spin), with D3(BJ) added. From 5 choices of reacting atoms it relaxed 80 poses with the bonds half made, tried to climb from 16 of them to saddles, and drove the bonds from 10 other starts, and found 10 paths, repeats included. The choices were of these sorts: end on; side on. One of the lowest paths was then tried in DFT. A lower path, or another reaction altogether, may exist. Any barrier between the gas and the path's start wasn't searched for in DFT. Beside those counts, a second search from 40 new starts, with another learned potential, offered DFT no further path. Paths that begin after some other reaction were refused.", "zero_point_terms": "They are harmonic, from the vibrations of 12 atoms at and around the reacting bonds, with all the others held. DFT's are from central differences of 0.03 Å, which soften the turning of an X–H, so that a free H₂'s or HF's reads up to about 200i cm⁻¹. "}, "known_errors": ["Where 17 saddles from the same search were set against experiments, mostly for small molecules on silicon and metals, r²SCAN+rVV10's energy from the gas was off by 0.38 eV on average (70% of their mean size), and too low in 16. Against seven measured activation energies of eliminations from silanes, halodisilanes and germanes in the gas, r²SCAN+rVV10 with zero-point terms was off by 0.18 eV on average (8%), and missed our mark on the changes between like reactions (0.28 eV off, or about 100% of their mean size). On those molecules ωB97M-V (7%) and CCSD(T) (5%) met our marks. The highest step of one atom's removal didn't predict the measured activation energies of eight whole etches of Si and SiO₂, and missed our mark. Three of those, all by halogens or their atoms, had a stage for which no path to a stable product was found, and the other five were off by 0.8 eV on average (about 80%). These checks, and any counts of repeated searches, are from calculations in our DFT code, another code. The quickest 26 of 28 steps that were searched afresh in both codes had the same sort of outcome, though in one a search found only a part of the path. Their r²SCAN+rVV10 barriers and other energies differed by a mean 0.018 eV (under 2%), and by at most 0.05 eV but for two reaction energies (0.13 and 0.28 eV), whose searches probably found different products. The other 2 weren't compared.", "In a random 44 steps with a whole barrier, a harder search from another seed moved that by a mean 0.04 eV (3%), and lowered no highest saddle by over 0.05 eV, but in two it found only a barrier 0.3 or 0.5 eV (5 or 48%) higher. Of eight with a partial or stray path, it lowered one by 1.05 eV (75% of those barriers' mean). Of 11 with no barrier, it gave a saddle in one. ", "Energies are electronic ones, extrapolated to no smearing, with no zero-point, thermal or entropy terms and no spin–orbit coupling. They hold for this slab and coverage, and the slab's size wasn't varied for this case.", "Only this bond was searched, so the etchant may react more easily at another. "], "doubts": ["Some of these results are doubtful; see the notes after them."], "reacting_bonds": {"mechanism_searched": "A search for the cleavage of just this bond found no path from the whole etchant and surface. So this one asked only for one F–F bond's parting beside it, and the equation tells what followed. A further try then did find a path for that cleavage, which has a record of its own.", "how_the_search_began": "side on", "bonds_to_break": ["F85–F86"], "pairs_that_the_search_drew_together": ["Si49–F85", "Si56–F86"], "bonds_free_to_break_or_stay": ["Si49–Si56"]}, "outcome": "No barrier was found along this path. DFT followed it downhill to the reacted state. It starts 0.11 eV below the reactants apart, with the gas's nearest atom 2.8 Å from one of the surface's.", "values": [{"quantity": "barrier from the path's start to its end", "definition": "No saddle was found, in r²SCAN+rVV10. The other methods didn't test that.", "eV": {"r²SCAN+rVV10": 0.0}}, {"quantity": "reaction energy", "definition": "The energy of the path's end less that of the reactants apart. It's negative where the step releases energy. The product is the minimum in which this path ends, and may not be the lowest.", "eV": {"r²SCAN+rVV10": -6.93, "HSE06-D3(BJ)": -6.88, "rev-vdW-DF2": -6.65, "RPBE": -6.31}, "agreement": "The slab's 3 methods with dispersion agree on the sign, and span 0.28 eV, or 4% of r²SCAN+rVV10's value. RPBE, without dispersion, has the same sign as r²SCAN+rVV10.", "zero_point_term_to_add_eV": {"r²SCAN+rVV10": 0.11}}], "states": {"about": "All of these are r²SCAN+rVV10's, unless a key names another method. An atom's number is its place in the cell, and a bonded neighbour is any atom within about 1.3 times the sum of the covalent radii, which at a saddle can be a mere contact. Energies count from the surface before the step, with any arriving gas far away. Stiff vibrations are the harmonic ones above 1300 cm⁻¹, of the atoms around the reacting bonds alone. A slab's gap and edges are those of the whole thin slab at its k-points, surface states and underside included, so they aren't the material's own. Those points omit Γ, so they can overstate even the slab's gap, and serve only to compare states. Where a molecule has no bound empty level, its LUMO is a state of its box. The dipole is the whole cell's, and is positive where its positive end is on top. Bader's charges are left out where their basins were doubtful, and on a slab with covalent bonds between like atoms, where their signs can mislead. Hirshfeld's are on another scale, and are usually several times smaller. ", "in_order": [{"state": "the surface before the step", "is": "a minimum", "lengths_Å": {"Si49–Si56": 2.35}, "stiff_vibrations_per_cm": [2146, 2148, 2153], "bonded_neighbours_Å": {"Si49": "F84 1.62, Si58 2.34, Si56 2.35, Si46 2.35", "Si56": "H79 1.49, Si53 2.34, Si49 2.35, Si38 2.35"}, "hirshfeld_charges_e": {"Si49": 0.18, "Si56": 0.06}, "gap_eV": {"r²SCAN+rVV10": 2.08, "HSE06-D3(BJ)": 2.51}, "band_edges_from_the_vacuum_eV": {"r²SCAN+rVV10": {"highest_filled": -5.45, "lowest_empty": -3.37}, "HSE06-D3(BJ)": {"highest_filled": -5.7, "lowest_empty": -3.18}}, "dipole_e_Å": -0.1}, {"state": "the arriving gas", "is": "a molecule of F₂", "lengths_Å": {"F85–F86": 1.4}, "bonded_neighbours_Å": {"F85": "F86 1.40", "F86": "F85 1.40"}, "hirshfeld_charges_e": {"F85": 0.0, "F86": 0.0}, "homo_lumo_gap_eV": {"r²SCAN+rVV10": 4.66, "HSE06-D3(BJ)": 7.13}}, {"state": "the path's start", "is": "no minimum, but the point from which DFT's free relaxation began, as the potential's search placed it", "energy_eV": -0.11, "lengths_Å": {"F85–F86": 1.4, "Si49–F85": 3.5, "Si56–F86": 3.54, "Si49–Si56": 2.35}}, {"state": "the path's end", "is": "a minimum", "energy_eV": -6.93, "lengths_Å": {"F85–F86": 2.63, "Si49–F85": 5.19, "Si56–F86": 4.13, "Si49–Si56": 2.34}, "stiff_vibrations_per_cm": [2154, 2158, 3799], "bonded_neighbours_Å": {"Si49": "F84 1.62, Si56 2.34, Si58 2.35, Si46 2.35", "Si56": "H79 1.49, Si53 2.34, Si49 2.34, Si38 2.35", "F85": "H81 0.93", "F86": "Si58 1.65"}, "hirshfeld_charges_e": {"Si49": 0.17, "Si56": 0.06, "F85": -0.22, "F86": -0.15}, "gap_eV": {"r²SCAN+rVV10": 2.06, "HSE06-D3(BJ)": 2.49}, "dipole_e_Å": -0.41, "other_bonds_since_the_reactants": "Si58–F86 and H81–F85 formed, and Si58–H81 parted"}]}, "structures": {"about": "Positions in Å of the reacting groups and the atoms that hold them, with the vacuum along +z. The minima and saddles are r²SCAN+rVV10's. The slab is periodic in its plane, so two bonded atoms may be printed a cell apart.", "the path's start": "Si38 3.84 6.79 12.95; Si46 5.76 2.72 12.95; Si49 5.76 4.10 14.85; Si53 1.92 4.09 14.87; Si56 3.83 5.44 14.87; Si58 7.69 5.43 14.88; H79 3.82 6.34 16.06; H81 7.68 6.30 16.09; F84 5.76 3.12 16.15; F85 5.47 5.37 18.10; F86 4.29 4.64 18.29", "the path's end": "Si38 3.85 6.79 12.96; Si46 5.76 2.71 12.94; Si49 5.75 4.08 14.85; Si53 1.92 4.08 14.88; Si56 3.83 5.43 14.88; Si58 7.69 5.40 14.82; H79 3.85 6.30 16.09; H81 8.83 6.18 17.39; F84 5.76 3.12 16.15; F85 9.57 5.87 17.87; F86 7.65 6.39 16.15"}, "notes_on_the_results": {"doubts": ["By the path's end, Si58–H81 parted too. The search didn't ask for that, and the energies include it."]}, "run_times": ["search for the step's paths with the learned potential PET-MAD and D3(BJ), 2 runs (86 atoms): 587 to 3,893 s each on 16 vCPUs (AMD EPYC).", "starts for a second search with the learned potential PET-MAD and D3(BJ), 2 runs (86 atoms): 262 to 296 s each on 8 vCPUs (AMD EPYC).", "searches for saddles and their ends with a learned potential, and not DFT, 2 runs (86 atoms): 178 to 188 s each on one shared H100.", "search for the lowest product with the learned potential PET-MAD and D3(BJ) (86 atoms): 194 s on 16 vCPUs (AMD EPYC).", "search for open lines to the bond with the learned potential PET-MAD and D3(BJ) (86 atoms): 599 s on 16 vCPUs (AMD EPYC).", "first guesses at the step's saddles with the learned potential PET-MAD and D3(BJ) (86 atoms): 174 s on 16 vCPUs (Intel Xeon).", "relaxations with a learned potential, and not DFT (86 atoms): 42 s on one shared H100.", "checks of the proposed structures with the learned potential PET-MAD and D3(BJ) (86 atoms): 25 s on 8 vCPUs (AMD EPYC).", "search for an intact product with the learned potential PET-MAD and D3(BJ) (86 atoms): 460 s on 16 vCPUs (AMD EPYC).", "single points of a molecule or a capped cluster in HSE06-D3(BJ), ωB97M-V, r²SCAN+rVV10, in a triple-zeta basis, in PySCF, 3 runs (2 to 22 atoms): 13 to 229 s each on 8 vCPUs (AMD EPYC, Intel Xeon).", "CCSD(T) of a molecule or a capped cluster in a triple-zeta basis, with MP2 in a quadruple-zeta one, in PySCF, 2 runs (20 to 22 atoms): 279 to 1,496 s each on 16 vCPUs (AMD EPYC, Intel Xeon).", "CCSD(T) of a molecule or a capped cluster in a triple-zeta basis, with MP2 in a quadruple-zeta one, in PySCF (2 atoms): 7 s on 8 vCPUs (AMD EPYC)."]}